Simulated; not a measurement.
{"formula": "Ca2Fe5B4", "space_group": "Fmmm", "property": "Bader charges", "method": {"name": "r²SCAN, with Bader's analysis of the density", "program": "our DFT code", "known_error": "In our tests on over 100 crystals, our DFT code's and VASP's mean charges of an element differed by 0.01 e in the median, and by about 0.3 e at most, in perchlorates, where our DFT code's match a calculation with all the electrons."}, "notes": ["Sites are numbered by element in the order of the structure's list, and are given only where an element's atoms differ by 0.05 e or more.", "A Bader charge is not an oxidation state: in a salt it's usually smaller, and in an alloy it also counts how the atoms share the space.", "Our own script averages the atoms' charges, and gives any maximum of the density on a bond between two like atoms of a non-metal or metalloid to those atoms.", "Electrons between the atoms, as in an electride, count as an atom's unless the density has a maximum there.", "The remaining notes are on the crystal's structure and ground state.", "r²SCAN puts the magnetic metals Cr, Fe and Co too low in energy beside many of their compounds, so one that has been made can seem unstable, most of all where that element is among its competing phases.", "r²SCAN can give a metal moments that are too large, or that the real one lacks, and can choose the wrong order."], "caution": "The crystal's structure or ground state is in some doubt; see the notes after the results.", "values": {"mean_charges_e": {"Ca": 1.36, "Fe": 0.1, "B": -0.8}, "charges_of_unlike_sites_e": {"Fe1": 0.09, "Fe2": 0.18, "Fe3": 0.02}, "mean_basin_volumes_Å3": {"Ca": 12.3, "Fe": 12.6, "B": 11.2}}, "structure": {"cell": {"a": 5.173, "b": 9.545, "c": 10.738}, "sites": [["Ca", "8i", 0, 0, 0.3485], ["Fe", "4a", 0, 0, 0], ["Fe", "8e", 0.25, 0.25, 0], ["Fe", "8f", 0.25, 0.25, 0.25], ["B", "16m", 0, 0.1651, 0.1327]], "relaxed_in": "r²SCAN", "starting_structure": "a calculated one from the Open Quantum Materials Database"}, "ground_state": {"method": "r²SCAN", "program": "our DFT code", "energy_above_hull_meV_per_atom": 109, "magnetic_order": "ferrimagnetic", "kind_of_order_is_decided_in_this_method": false}, "notes_on_the_results": {"notes": ["The remaining notes are on the crystal's structure and ground state.", "The magnetic order is undecided, since the lowest states are too close to rank with confidence."]}, "run_times": {"this_property": ["Our DFT code, r²SCAN single point with Bader charges (11 atoms, 768 k-points, spin-polarised): 33 s on 16 vCPUs (AMD EPYC)."]}}